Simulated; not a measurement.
{"material": "amorphous Ge₃₁Te₃₇Se₃₂", "nominal_atomic_percent": {"Ge": 31.0, "Se": 32.0, "Te": 37.0}, "how_its_cells_were_made": "A learned potential (a NEP) cooled 6 melts of about 100 atoms (starting temperature 1200 K) at 0.7 K/ps, under 0.3 GPa, and another, PET-MAD, annealed them. VASP, in r²SCAN+rVV10 without spin, then relaxed each glass's atoms and volume at 0 K. The melts were cooled under a load, which was chosen to bring six trial glasses near their measured densities. So fast a quench leaves more disorder than a real glass has, and the composition may really crystallise or unmix.", "cell": "Number 6 of 6. One cell's values scatter about the glass's.", "atoms_in_the_cell": {"Ge": 31, "Se": 32, "Te": 37}, "structure": {"method": "A learned potential's quench, last relaxed in r²SCAN+rVV10 by our DFT code.", "cubic_cell_side_angstrom": 14.738, "positions_angstrom": {"Ge": [[13.53, 1.96, 1.5], [0.98, 8.78, 1.0], [10.83, 0.07, 3.04], [9.65, 5.35, 5.65], [9.81, 13.75, 11.66], [5.85, 7.25, 8.16], [3.23, 1.72, 8.54], [6.33, 3.23, 8.44], [6.03, 12.86, 0.78], [6.11, 9.84, 0.23], [7.74, 12.94, 7.97], [10.79, 13.03, 6.03], [2.52, 8.28, 7.45], [13.0, 12.71, 0.23], [9.73, 10.84, 10.15], [1.74, 11.75, 8.33], [10.27, 2.14, 0.06], [5.1, 1.44, 1.18], [3.1, 1.34, 11.78], [0.47, 7.66, 4.25], [10.16, 8.72, 3.69], [10.52, 7.26, 11.6], [12.6, 10.48, 11.9], [8.0, 4.13, 12.88], [2.14, 2.19, 3.1], [14.0, 10.1, 2.34], [4.39, 13.74, 3.69], [2.81, 0.48, 6.45], [12.95, 12.54, 8.9], [5.01, 10.69, 7.61], [10.01, 0.61, 6.38]], "Se": [[10.49, 11.48, 12.57], [4.76, 0.97, 5.17], [11.72, 3.52, 1.29], [10.68, 12.55, 3.72], [3.82, 5.19, 1.34], [2.89, 0.25, 1.86], [12.4, 8.25, 12.67], [8.12, 0.54, 7.8], [0.71, 9.6, 8.22], [6.82, 9.43, 8.43], [6.61, 14.25, 2.6], [13.08, 12.76, 6.55], [7.84, 11.52, 0.12], [4.8, 0.79, 10.02], [12.53, 10.24, 9.5], [13.08, 0.71, 3.47], [9.38, 11.42, 7.04], [11.31, 14.07, 9.64], [2.34, 7.99, 2.92], [3.93, 9.4, 5.89], [5.82, 12.67, 6.6], [3.77, 11.46, 9.49], [14.56, 12.39, 2.11], [4.05, 3.77, 7.69], [9.26, 1.38, 4.27], [3.74, 7.32, 9.23], [14.3, 9.84, 4.74], [8.0, 2.86, 0.18], [0.65, 3.45, 1.75], [0.38, 13.12, 9.72], [8.81, 8.59, 10.77], [10.12, 14.61, 0.78]], "Te": [[7.24, 5.58, 9.55], [9.62, 7.3, 7.36], [11.87, 3.96, 5.48], [2.99, 13.53, 12.81], [13.94, 0.54, 14.12], [5.52, 4.6, 12.13], [0.16, 6.54, 10.56], [9.55, 6.18, 3.2], [5.85, 6.54, 5.62], [13.2, 6.4, 3.18], [6.75, 8.1, 2.06], [3.06, 9.31, 12.41], [14.63, 11.28, 13.22], [13.04, 4.33, 11.72], [3.81, 3.4, 14.08], [2.0, 4.68, 11.64], [1.39, 6.23, 6.3], [8.87, 2.53, 11.03], [5.46, 14.54, 13.53], [1.1, 2.07, 9.94], [2.07, 6.94, 13.48], [0.92, 1.93, 5.37], [11.45, 9.64, 1.61], [11.74, 2.17, 7.55], [7.45, 12.52, 10.55], [5.74, 8.94, 12.54], [4.05, 11.24, 1.12], [11.24, 5.35, 9.82], [7.24, 4.15, 5.84], [4.33, 3.62, 3.29], [13.66, 5.93, 8.12], [2.01, 12.75, 5.94], [7.77, 9.84, 3.92], [11.32, 1.89, 12.33], [14.23, 6.57, 0.63], [11.63, 8.63, 5.9], [9.63, 5.98, 13.69]]}}, "density": {"method": "The volume that VASP's r²SCAN+rVV10 gave after the learned potential's quench.", "known_error": "It was about 4% under the measured density in 32 chalcogenide glasses and films.", "g_per_cm3": 4.93}, "thermal_conductivity": {"method": "Calculated by the harmonic theory of Allen and Feldman, in r²SCAN+rVV10 without spin, by our plane-wave PAW DFT code. That relaxed the cell's atoms again at its volume, to 0.003 eV/Å, and found its force constants by perturbation theory, at 300 eV and Γ. They were interpolated to 4×4×4 wavevectors, with the long-ranged forces of the Born charges. A mode's diffusivity sums its couplings to the others by the heat flux, and we gave that sum's delta function a Gaussian's standard deviation of 0.34 meV, which is four spacings of the lower half of the modes. The modes have Bose–Einstein statistics, and the structure is frozen at every temperature. Anharmonicity, the long free paths of sound waves, any electrons' heat and a film's interfaces are left out.", "known_error": "It usually reads low, and it failed its check on changes. For about 35 chalcogenide glasses and films at room temperature, it gave a median of about 0.75 of the measured value, and 0.6 to 1.15 for eight in ten. Most bulk selenides read about 0.7, as did Ge₂Sb₂Te₅, the best-measured film, while one laboratory's films and two Te-rich glasses mostly read high. It followed the changes among bulk Ge–Ga–Se glasses, but among like tellurides it did worse than assuming none. Other temperatures are unchecked, and many such glasses soften or crystallise below 600 K.", "cautions": ["Some of these results are doubtful; see the notes after them."], "at_300_k_w_per_m_k": 0.136, "along_x_y_and_z_at_300_k_w_per_m_k": [0.136, 0.142, 0.13], "by_temperature_w_per_m_k": {"100 K": 0.126, "150 K": 0.132, "200 K": 0.134, "250 K": 0.135, "300 K": 0.136, "400 K": 0.137, "500 K": 0.137, "600 K": 0.137}, "notes_on_the_results": {"cautions": ["In this cell, some interpolated modes away from Γ are imaginary, and are left out."]}}, "dielectric_response": {"method": "Perturbation theory in r²SCAN+rVV10 by our DFT code, on one shifted k-point, with the ions' part from the harmonic modes at Γ. One soft mode can dominate that part in a cell.", "known_error": "These weren't checked against measurements, and defect levels in a quenched cell's gap can inflate them. In 99 chalcogenide cells the electronic constant was a median 6% above that of a method in VASP, and the static one 9%. In this cell, the program warned that the k-points may be too few for this response.", "electronic_dielectric_constant": 11.0, "static_dielectric_constant": 20.6, "mean_born_charges_e": {"Ge": 2.27, "Se": -1.58, "Te": -0.53}}, "run_times": ["r²SCAN+rVV10 relaxation, perturbation theory with a field and Allen–Feldman sums in our DFT code (100 atoms): 1,492 s on 16 vCPUs (AMD EPYC)."]}